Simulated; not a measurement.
{"formula": "Sr2FeAlO6", "space_group": "Fm-3m", "property": "altermagnetism and spin splitting", "method": {"name": "r²SCAN+U (U = 2.5 eV on Fe)", "program": "dft", "known_error": "Its classing of a given order agreed with a second analysis for all 137 antiferromagnets in our tests, so it is as sure as the calculated order and structure."}, "notes": ["These values belong to the calculated collinear order, which may well not be the real one, and another order would have others.", "The remaining notes are on the crystal's structure and ground state.", "r²SCAN+U can choose the wrong magnetic order, or give one to a crystal that really has none."], "caution": "The crystal's structure or ground state is in some doubt; see the notes after the results.", "values": {"is_altermagnet": false, "largest_spin_moment_within_a_sphere_μB": 2.7}, "structure": {"cell": {"a": 7.562}, "sites": [["Sr", "8c", 0.25, 0.25, 0.25], ["Fe", "4a", 0, 0, 0], ["Al", "4b", 0.5, 0.5, 0.5], ["O", "24e", 0.2474, 0, 0]], "relaxed_in": "r²SCAN+U (U = 2.5 eV on Fe)", "starting_structure": "a calculated one from the Alexandria database"}, "ground_state": {"method": "r²SCAN+U", "program": "dft", "energy_above_hull_meV_per_atom": 59, "magnetic_order": "antiferromagnetic"}, "notes_on_the_results": {"notes": ["In the calculated order, spins are opposed in 2/3 of the Fe–Fe pairs at 5.35 Å and in none at 7.56 Å. The real crystal's pattern can be another.", "It isn't an altermagnet, since a translation takes one spin's atoms to the other's, which makes the two spins' bands the same at every k-point. None of the orders that were searched is one.", "The remaining notes are on the crystal's structure and ground state.", "The crystal comes out as a metal with its U, which suits insulators: a U favours moments, and an order of charges or orbitals that would open a gap can be missed."]}}